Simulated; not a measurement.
{"formula": "Fe2Pt8Zn", "space_group": "C2/m", "property": "relaxed structure and formation energy", "method": {"name": "r²SCAN", "program": "our DFT code", "known_error": "On magnetic metals in our tests, it missed measured formation enthalpies by 0.08 eV per atom and volumes by 2% on average. Its competing phases and elements may have used any of our builds. Put on one zero, their energies agreed within 0.13 meV per atom in nine of ten, but about one magnetic run in fifty ended in another state."}, "notes": ["A learned potential took the relaxation's first steps, and DFT finished it. No distortion of lower symmetry was looked for, except any that an order of spins or orbitals brings, so the crystal may be unstable against one.", "The values with spin–orbit coupling rest on a further run, with no atom moved and the spins started along c. All the others leave it out. In our tests on six compounds, our DFT code and VASP differed by 0.01 eV per atom on average in the coupling's effect on the formation energy.", "The hull is built from a list of measured and predicted phases of these elements, in the same method. Most of those were relaxed by a learned potential and then loosely by DFT, which in a few left the potential's cell as it was.", "In our tests the cohesive energies of 22 transition metals missed by 0.4 eV per atom on average, and a compound carries its elements' errors in proportion.", "The states at the Fermi level are averaged over about 0.1 eV.", "A label such as Pt1 counts that element's sites, in the structure's order.", "The formation energy is relative to ferromagnetic bcc Fe, fcc Pt and hcp Zn.", "Our list of phases has no other structure of this formula, so none was compared.", "r²SCAN puts the magnetic metals Cr, Fe and Co too low in energy beside many of their compounds, so one that has been made can seem unstable, most of all where that element is among its competing phases. In our tests, the formation energies of CoSb, Co₂P, Zr₂Co, HfCo₂, FeGe, FeSi and Cr₃Si lay about 0.1 to 0.2 eV per atom above measured ones, but those of Pt's alloys with Cr or Fe (CrPt₃, FePt, FePt₃ and Fe₃Pt) lay about as far below.", "r²SCAN can give a metal moments that are too large, or that the real one lacks, and can choose the wrong order."], "structure": {"cell": {"a": 13.86, "b": 3.927, "c": 6.182, "beta": 105.85}, "sites": [["Fe", "4i", 0.2742, 0, 0.3513], ["Pt", "4i", 0.0992, 0, 0.46], ["Pt", "4i", 0.1803, 0, 0.9192], ["Pt", "4i", 0.357, 0, 0.8004], ["Pt", "4i", 0.4537, 0, 0.2731], ["Zn", "2a", 0, 0, 0]], "relaxed_in": "r²SCAN", "before_relaxation": {"source": "a calculated one from the Alexandria database", "space_group": "C2/m", "cell": {"a": 14.021, "b": 3.935, "c": 6.215, "beta": 105.59}, "sites": [["Fe", "4i", 0.2735, 0, 0.355], ["Pt", "4i", 0.0985, 0, 0.4586], ["Pt", "4i", 0.1811, 0, 0.9162], ["Pt", "4i", 0.3577, 0, 0.8026], ["Pt", "4i", 0.4535, 0, 0.2726], ["Zn", "2a", 0, 0, 0]]}}, "values": {"formation_energy_eV_per_atom": -0.29, "energy_above_hull_meV_per_atom": 55, "cohesive_energy_eV_per_atom": 5.4, "band_gap_eV": 0.0, "states_at_fermi_level_per_eV_per_atom": 0.64, "unenhanced_sommerfeld_coefficient_mJ_per_K2_per_mol_of_atoms": 1.51, "density_g_per_cm3": 17.83, "volume_Å3_per_atom": 14.71, "magnetic_order": "ferromagnetic", "kind_of_order_is_decided_in_this_method": true, "net_moment_μB_per_formula_unit": 8.76, "formation_energy_with_spin_orbit_eV_per_atom": -0.27, "band_gap_with_spin_orbit_eV": 0.0, "states_at_fermi_level_with_spin_orbit_per_eV_per_atom": 0.64, "dimensions_of_bonding": 3, "is_polar": false, "nearest_neighbours_Å": {"Fe–Pt": 2.63, "Pt–Zn": 2.68}, "neighbours": {"Fe": "10 Pt at 2.63 to 2.76 Å and 2 Fe at 2.89 Å [cuboctahedron]", "Pt1": "3 Fe (2 at 2.68 and 1 at 2.69 Å), 8 Pt at 2.71 to 2.92 Å and 1 Zn at 2.80 Å [cuboctahedron]", "Pt2": "3 Fe (1 at 2.63 and 2 at 2.76 Å), 1 Zn at 2.68 Å and 8 Pt (5 at 2.74, 1 at 2.75 and 2 at 2.76 Å) [cuboctahedron]", "Pt3": "3 Fe (2 at 2.67 and 1 at 2.70 Å), 7 Pt at 2.71 to 2.86 Å and 2 Zn at 2.82 Å [cuboctahedron]", "Pt4": "1 Fe at 2.66 Å, 9 Pt at 2.74 to 2.86 Å and 2 Zn at 2.78 Å [cuboctahedron]", "Zn": "12 Pt at 2.68 to 2.82 Å [cuboctahedron]"}, "shortest_distances_of_other_pairs_Å": {"Fe–Zn": 3.83, "Zn–Zn": 3.93}, "lowest_mixture_of_other_formulas": [{"formula": "FePt3", "space_group": "Pm-3m", "share_of_atoms": 0.545, "formation_energy_eV_per_atom": -0.297, "structure_is_from": "the Materials Project"}, {"formula": "FePt6Zn", "space_group": "P4/mmm", "share_of_atoms": 0.364, "formation_energy_eV_per_atom": -0.344, "structure_is_from": "OQMD"}, {"formula": "PtZn", "space_group": "P4/mmm", "share_of_atoms": 0.091, "formation_energy_eV_per_atom": -0.632, "structure_is_from": "the Materials Project"}], "energy_above_that_mixture_meV_per_atom": 55}, "run_times": {"relaxation_and_ground_state": ["The learned potential PET-OMat, first guess at the structure, which DFT may not use (11 atoms): 9 s on 4 vCPUs (AMD EPYC).", "Our DFT code, r²SCAN single point, 2 runs (11 atoms): 29 s (72 k-points, spin-polarised) and 34 s (336 k-points, light settings) on 4 vCPUs (Intel Xeon).", "Our DFT code, r²SCAN single point, 21 runs (spin-polarised): from 12 s (22 atoms, 180 k-points, light settings) to 95 s (44 atoms, 160 k-points) on 16 vCPUs, summing to 8.6 min.", "Our DFT code, r²SCAN relaxation, 3 runs (spin-polarised): from 21 s (11 atoms, 240 k-points, 6 steps) to 1.8 min (44 atoms, 160 k-points, 4 steps) on 16 vCPUs (AMD EPYC), summing to 2.7 min.", "Our DFT code, r²SCAN single point with band energies (11 atoms, 640 k-points, bands at 404 k-points, spin-polarised): 41 s on 16 vCPUs (AMD EPYC).", "Our DFT code, r²SCAN single point with density of states (11 atoms, 135 k-points, 1,080-point k-mesh for the density of states, spin-polarised): 16 s on 16 vCPUs (AMD EPYC).", "Our DFT code, r²SCAN+SOC single point with density of states (11 atoms, 135 k-points, 1,080-point k-mesh for the density of states): 73 s on 16 vCPUs (AMD EPYC).", "Together these used 3.7 vCPU-hours."]}}